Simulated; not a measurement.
{"property": "capture of carriers at a defect's level", "host": "4H-SiC", "formula": "SiC", "space_group": "P6_3mc", "defect": "B on a site of C next to O on a site of C", "symbol": "B_C–O_C", "level": "(0/-1)", "lies_on": "the hexagonal site of C and the quasi-cubic site of C", "method": "Every value is calculated by DFT, and not measured, in our plane-wave PAW DFT code. Each is under its method's name: the screened hybrid HSE06; DD-r²SCAN, which is r²SCAN with a share of 1/ε∞ = 0.151 of unscreened exact exchange; the middle-range hybrid HISS; or plain r²SCAN, whose gap is too narrow. The cell has 160 sites, on r²SCAN's lattice, with a shifted 2×2×2 k-mesh and smooth cutoffs centred on 510 eV (HSE06 and HISS) and 540 eV (DD-r²SCAN and r²SCAN). Each charge's start came from a search of many sites, shapes and spins in r²SCAN and HSE06, on an earlier build. HSE06 relaxed those starts. To find two states that a downhill path joins, one charge's structure is then given the other charge and relaxed. Each method relaxed both states at those spins, and followed each along the line through the minima, with closed shells kept unpolarised. Lower electronic states were searched for at both minima's structures, and not at the other points. The points take a looser SCF tolerance than the default, which moved a test's energy by under 0.2 meV. Where the carrier leaves its orbital on the defect, the difference of the two curves is extended as a straight line. Levels have Kumagai and Oba's correction (Phys. Rev. B 89, 195205), and count from that method's own band edges. The ions beyond the cell are added, as a second vibration that a point charge displaces, to the relaxation energies, Huang–Rhys factors, light, barriers and cross-sections. Cross-sections follow Alkauskas, Yan and Van de Walle (Phys. Rev. B 90, 075202), on each method's anharmonic curves. All take HSE06's electron–phonon coupling with the bands within 26 meV of the edge, uncorrected for the cell's charge, and a point charge's Sommerfeld factor at HSE06's harmonic mean mass. That analysis is by our own code. There is no spin–orbit coupling, dispersion term, vibrational entropy or narrowing of the gap by vibrations.", "lab_check": {"result": "This kind missed most of the marks that were set before it was compared with measurements. Only its levels passed. The figures are HSE06's, mostly for Si, Ge and GaN, and no gate oxide or silicon nitride was checked.", "levels": "Passed in HSE06 and DD-r²SCAN, and missed in the other two. 55 of 57 were found, and missed by 0.13 eV on average (10% of the gap), and by up to 0.67. DD-r²SCAN's missed by 0.13, HISS's by 0.18 and r²SCAN's by 0.28. Differences within a host missed by 0.14 eV, which is 90% of their mean size, though those over 0.2 eV had the right sign in 93% of pairs. The only three in oxides (Ga₂O₃ and ZnO) were all about 0.4 eV too shallow (34 to 71% of their depth). HSE06's gaps of GaN and AlN are 8% too narrow, and the other hybrids' 5 to 16% too wide. Oxides' gaps may be further off.", "relaxation_energies": "Missed. 20 were too large by 0.17 eV on average (53% of the measured mean), as an offset and not a factor, and the other hybrids' were larger still. In GaN about 0.07 eV of that comes from how the measured ones are defined. Changes within a host were good to 28%, and those over 0.1 eV had the right sign in 96% of pairs. Ten phonon energies were 37% too low, largely as they leave out the ions beyond the cell.", "light": "Missed. All 16 energies were too low, by 0.45 eV on average (17%; DD-r²SCAN's missed by 12% and HISS's by 11%) and by up to 1.3 in ZnO, though changes over 0.2 eV within a host all had the right sign. Ten widths in GaN were within 11% on average, but their order was unreliable.", "cross_sections": "Missed badly. 30 of 44 got a value. The 16 that release under three times their relaxation energy were off by a median factor of 10, and by up to 10⁵. The other 14 were off by a median factor of about 6,000, and by up to 10¹⁰ or more, nearly all too low, as were all 7 at attractive centres.", "barriers": "Missed. The cross-sections' own had a value for only 11, which missed by 0.02 eV on average, or as much as their size. Of the 16 classical barriers on the curves, 8 were under 0.1 eV, and the rest were 0.12 to 2.3 eV. So a high barrier or a small cross-section here doesn't show that the real capture is slow."}, "known_error": "A random sample, of 69 levels of 25 defects, was repeated in HSE06 in a cell about twice as large, at one k-point. In gaps over 2 eV the levels moved by 0.3% of the gap on average, the relaxation energies by 1.5% of their mean and the barriers by 5% of theirs. In narrower gaps those were 1.3%, 7% and 27%, the last mostly in a few cases. Cross-sections typically moved under twofold, but at worst by over 10⁵ (in Ge). By the later, fuller set of those repeats, about one in nine distances between the minima, and one in seven Huang–Rhys factors, moved by 10% or more. Searching 26 crossings in all coordinates changed their barriers by about 20% of their mean, and lowered 5 by over 0.1 eV. In a small cell, VASP's HSE06 repeated 172 sums of the two relaxation energies to 0.3% of their mean in the wider gaps, and to 0.5% in the narrower. In one more it ended in another electronic state, and was 55% higher. A barrier that rests on an extended curve is rough. Searching 61 defects again, with three times the random moves, found a lower state at 7 of their 183 stable charges (4%).", "definitions": "Q is the mass-weighted distance along the straight line from the higher charge's minimum (x = 0) to the lower's (x = 1). A charge's relaxation energy is its energy at the other's structure above its own minimum. Its phonon energy is from the cell's curvature along Q about that minimum, and its Huang–Rhys factor counts the phonons in its relaxation. A barrier on the curves is the least classical energy at which the two states meet, with the carrier at its band's edge. Tunnelling or a crossing off the line can make a real activation energy far lower, and a repulsive centre's field adds to it. Marcus's is (released − λ)²/4λ, for the mean relaxation energy λ, where the two are within twofold. A capture is inverted if it releases more than the final charge's relaxation energy. Light's energies are vertical ones, between the level and that band's edge. They're given where they lie in the gap and both charges keep the carrier on the defect, and don't show that it glows. A width is at half height, for a Gaussian. It takes one vibration along the line for all those in the cell, and so is narrower than they would give wherever soft and stiff ones both take part. A cross-section is for direct capture by many phonons alone, into one final structure, and is the coefficient over √(3kT/m), with the density-of-states mass. It leaves out capture through excited or hydrogen-like states, other vibrations, Auger capture and light, so a real one can be far larger. The carrier is taken to be in its band, though many oxides trap holes by themselves. A host's atom between the sites, with an empty site beside it, has sometimes just swung aside by about 1 Å, with its bonds whole. A small v is a vacancy.", "notes_with_values_in_HSE06_unless_they_name_another_method": ["Some of these results are doubtful; see the notes after them."], "band_gap_eV": {"HSE06": 3.14, "DD-r²SCAN": 3.5, "HISS": 3.68, "r²SCAN": 2.61}, "level_above_valence_band_eV": {"HSE06": 2.85, "DD-r²SCAN": 3.06, "HISS": 3.29, "r²SCAN": 2.5}, "distance_between_the_minima_u½Å": {"HSE06": 2.71, "DD-r²SCAN": 2.8, "HISS": 2.79, "r²SCAN": 2.77}, "longest_move_of_an_atom_Å": {"HSE06": 0.32, "DD-r²SCAN": 0.31, "HISS": 0.3, "r²SCAN": 0.32}, "part_of_each_relaxation_energy_from_ions_beyond_the_cell_eV": 0.09, "states": [{"charge": 0, "net_spin_μB": 1, "structure_in_HSE06": "One B lies on a 4-fold site of C, with 4 Si at 1.90 to 1.96 Å. One O lies 0.49 Å from a 4-fold site of C, with 3 Si at 1.81 to 1.88 Å. Those two atoms are 3.21 Å apart.", "relaxation_energy_eV": {"HSE06": 1.13, "DD-r²SCAN": 1.21, "HISS": 1.31, "r²SCAN": 1.11}, "phonon_energy_meV": {"HSE06": 35, "DD-r²SCAN": 36, "HISS": 38, "r²SCAN": 35}, "Huang_Rhys_factor": {"HSE06": 30.0, "DD-r²SCAN": 32.0, "HISS": 33.0, "r²SCAN": 30.0}}, {"charge": -1, "net_spin_μB": 0, "structure_in_HSE06": "One B lies on a 4-fold site of C, with 4 Si at 1.90 to 1.95 Å. One O lies 0.76 Å from a 4-fold site of C, with 3 Si at 1.74 to 1.88 Å. Those two atoms are 3.22 Å apart.", "relaxation_energy_eV": {"HSE06": 0.39, "DD-r²SCAN": 0.44, "HISS": 0.47, "r²SCAN": 0.33}, "phonon_energy_meV": {"HSE06": 30, "DD-r²SCAN": 31, "HISS": 32, "r²SCAN": 29}, "Huang_Rhys_factor": {"HSE06": 11.0, "DD-r²SCAN": 12.0, "HISS": 13.0, "r²SCAN": 9.2}}], "electron_capture": {"reaction": "B_C–O_C(0) + e⁻ → B_C–O_C(-1)", "centre": "neutral", "energy_released_eV": {"HSE06": 0.29, "DD-r²SCAN": 0.44, "HISS": 0.39, "r²SCAN": 0.11}, "barrier_on_the_curves_eV": {"HSE06": 0.02, "DD-r²SCAN": 0.0, "HISS": 0.01, "r²SCAN": 0.09}, "absorbed_light_that_frees_the_carrier_eV": {"HSE06": 1.42, "DD-r²SCAN": 1.66, "HISS": 1.7, "r²SCAN": 1.22}, "direct_multiphonon_cross_section_at_300_K_cm²": {"HSE06": 8.6e-14, "DD-r²SCAN": 7.5e-14, "HISS": 8.9e-14, "r²SCAN": 3.6e-15}, "its_range_among_the_hybrids_in_decades": 0.1, "in_HSE06": {"coupling_eV_per_u½Å": 0.064, "coupling_taken_at": "B_C–O_C(-1)", "Sommerfeld_factor_at_300_K": 1.0, "coefficient_at_300_K_cm³_per_s": 1.7e-06, "cross_section_cm²": {"150 K": 1.4e-13, "450 K": 6e-14}, "its_activation_energy_near_300_K_eV": -0.02}}, "hole_capture": {"reaction": "B_C–O_C(-1) + h⁺ → B_C–O_C(0)", "centre": "attractive", "energy_released_eV": {"HSE06": 2.85, "DD-r²SCAN": 3.06, "HISS": 3.29, "r²SCAN": 2.5}, "barrier_rests_on_an_extended_curve_in": "HSE06, DD-r²SCAN, HISS and r²SCAN", "barrier_on_the_curves_eV": {"r²SCAN": "0.5 to 0.7, by where the extension begins"}, "emitted_light_eV": {"HSE06": 1.72, "DD-r²SCAN": 1.85, "HISS": 1.98, "r²SCAN": 1.39}, "its_width_at_0_K_eV": {"HSE06": 0.55, "DD-r²SCAN": 0.57, "HISS": 0.59, "r²SCAN": 0.55}, "absorbed_light_that_frees_the_carrier_eV": {"DD-r²SCAN": 3.5}, "doubts_on_the_cross_section": "An attractive centre often captures much faster through its hydrogen-like states.", "direct_multiphonon_cross_section_at_300_K_cm²": {"HSE06": 2.3e-20, "DD-r²SCAN": 5e-21, "HISS": 2.2e-21}, "its_range_among_the_hybrids_in_decades": 1.0, "in_HSE06": {"coupling_eV_per_u½Å": 0.014, "coupling_taken_at": "B_C–O_C(0)", "Sommerfeld_factor_at_300_K": 13.0, "coefficient_at_300_K_cm³_per_s": 2.1e-13, "cross_section_cm²": {"150 K": 3.3e-21, "450 K": 1.5e-19}, "its_activation_energy_near_300_K_eV": 0.11}}, "agreement_between_methods": {"the_level_lies": {"in the gap's upper half": "HSE06, DD-r²SCAN, HISS and r²SCAN"}, "the_lower_barrier_on_the_curves_is": {"the electron's": "HSE06, DD-r²SCAN and HISS"}, "the_electron's_capture_is": {"not inverted": "HSE06, HISS and r²SCAN", "inverted": "DD-r²SCAN"}, "the_hole's_capture_is": {"inverted": "HSE06, DD-r²SCAN, HISS and r²SCAN"}, "range_of_λ_among_the_hybrids_as_percent_of_its_mean": 16}, "atoms_in_HSE06": {"orbital_that_takes_the_carrier": "By Löwdin's projections at x = 0.5 and one k-point, which can make like atoms differ, it has 46% on Si7 (mostly p), 8% on Si2 (mostly p) and 8% on O1 (mostly p), and 8% on the half of the atoms that is furthest from the defect.", "bonds_and_near_distances_that_change_most_Å_from_0_to_-1": ["C1–Si2 1.847 → 1.970", "Si7–C2 1.859 → 1.974", "Si3–O1 1.875 → 1.765", "Si2–O1 1.808 → 1.878", "Si1–O1 1.808 → 1.742", "Si8–C3 1.875 → 1.841"], "columns": "atom | place at x = 0, in Å from the defect's middle | move to x = 1, in Å | moments at x = 0 and 1, in μB | Bader charges likewise", "nearest_atoms": ["B1 | 0.96 0.55 -1.16 | -0.01 -0.02 -0.01 | 0.01 0.00 | -2.80 -2.81", "O1 | -0.96 -0.55 1.16 | -0.25 0.04 -0.20 | 0.09 0.00 | -1.75 -1.77", "Si1 | -2.18 0.55 1.90 | -0.05 0.02 -0.04 | 0.03 0.00 | 2.92 2.94", "Si2 | -0.61 -2.17 1.90 | 0.14 0.21 0.01 | 0.03 0.00 | 2.92 2.62", "Si3 | -0.63 -0.36 -0.67 | -0.04 0.02 -0.03 | 0.02 0.00 | 2.71 2.75", "Si4 | 0.99 2.38 -0.59 | -0.01 -0.03 0.02 | 0.01 0.00 | 2.71 2.69", "Si5 | 2.56 -0.34 -0.59 | 0.00 -0.01 0.02 | 0.01 0.00 | 2.71 2.70", "Si6 | 0.97 0.56 -3.12 | 0.00 0.00 0.00 | 0.00 0.00 | 2.68 2.68", "Si7 | 1.21 0.69 1.99 | -0.11 -0.26 0.01 | 0.38 0.00 | 2.30 1.85", "C1 | -2.12 -3.02 1.28 | 0.07 0.06 0.03 | 0.00 0.00 | -2.87 -2.81", "C2 | 1.01 2.42 1.31 | -0.03 -0.12 0.03 | 0.03 0.00 | -2.88 -2.81", "C3 | 1.02 0.59 3.84 | 0.03 0.00 0.05 | 0.04 0.00 | -2.90 -2.90", "Si8 | 2.55 1.47 4.45 | 0.00 0.00 0.01 | 0.03 0.00 | 2.85 2.87"]}, "curves_in_HSE06": {"columns": "x | Q in u½Å | the cell's energy in eV above its own minimum, of B_C–O_C(0) | of B_C–O_C(-1). Brackets mark a point that the curve leaves out, as one charge's electrons are changing their state there or before it, and a dash one that wasn't obtained.", "points": ["-1.38 | -3.74 | 2.609 | (3.008)", "-1.05 | -2.83 | 1.418 | (1.830)", "-0.72 | -1.94 | 0.626 | (1.042)", "-0.37 | -1.00 | 0.156 | 0.552", "0.00 | 0.00 | 0.000 | 0.300", "0.25 | 0.68 | 0.064 | 0.205", "0.50 | 1.35 | 0.254 | 0.119", "0.75 | 2.03 | 0.573 | 0.039", "1.00 | 2.71 | 1.037 | 0.000", "1.51 | 4.07 | 2.438 | 0.283", "1.71 | 4.63 | (3.109) | 0.625", "2.00 | 5.42 | – | 1.435", "2.28 | 6.17 | – | 2.647"]}, "host_crystal": {"primitive_cell_Å": ["3.0779 0.0000 0.0000", "-1.5390 2.6655 0.0000", "0.0000 0.0000 10.0772"], "supercell_matrix": [[0, 4, 0], [2, -1, -1], [-5, -2, 0]], "nearest_image_Å": 12.3, "means_over_directions_in_r²SCAN": {"optical_permittivity": 6.64, "static_permittivity": 10.0, "mean_longitudinal_optical_phonon_meV": 121}, "masses_of_one_band_and_valley_in_HSE06": {"electron": {"density_of_states": 0.35, "harmonic_mean": 0.34}, "hole": {"density_of_states": 1.6, "harmonic_mean": 0.68}}}, "notes_on_the_results": {"notes_with_values_in_HSE06_unless_they_name_another_method": ["This B_C–O_C(-1) lies 0.23 eV above the lowest that was found at that charge, which lies on the quasi-cubic site of C and the quasi-cubic site of C. The level between the two charges' lowest states, which needs a change of site, is at 2.62 eV from the valence band's edge."]}, "run_times": ["HSE06 relaxation and search for lower electronic states in our DFT code, 4 runs (160 atoms): 27 to 47 s each on one H100.", "HSE06 in our DFT code: both charges' relaxations, the points of both curves, and the searches for lower electronic states (160 atoms): 198 s on one H100.", "HSE06 relaxation of the perfect supercell, and band edges in the primitive cell, in our DFT code (160 atoms): 17 s on one H200.", "HSE06 electron–phonon couplings with the band edges in our DFT code (160 atoms): 156 s on one H100.", "DD-r²SCAN in our DFT code: both charges' relaxations, the points of both curves, and the searches for lower electronic states (160 atoms): 294 s on one H100.", "DD-r²SCAN relaxation of the perfect supercell, and band edges in the primitive cell, in our DFT code (160 atoms): 22 s on one H200.", "HISS in our DFT code: both charges' relaxations, the points of both curves, and the searches for lower electronic states (160 atoms): 279 s on one H100.", "HISS relaxation of the perfect supercell, and band edges in the primitive cell, in our DFT code (160 atoms): 24 s on one H200.", "r²SCAN in our DFT code: both charges' relaxations, the points of both curves, and the searches for lower electronic states (160 atoms): 1,501 s on 32 vCPUs (AMD EPYC 9755).", "r²SCAN relaxation of the perfect supercell, and band edges in the primitive cell, in our DFT code (160 atoms): 27 s on 32 vCPUs (AMD EPYC)."]}